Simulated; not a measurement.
{"material": "amorphous Ti₁O₁.₂₂N₀.₅₂ on Si", "family": "amorphous insulators on silicon, germanium and other cubic channels", "design": {"channel": "Si", "host": "Ti", "guest": null, "share": 0.2, "nitrogen": 0.3}, "what": "one periodic stack of amorphous Ti₁O₁.₂₂N₀.₅₂ and Si(001), with two interfaces", "formula": "Ti45N28O64Si88", "method": "A stack is periodic, with two abrupt interfaces on Si(001), and has no native oxide, interlayer, hydrogen or fixed charge. The insulator has just enough extra anions to take the electrons of the faces' cut bonds. The insulator was melted and quenched between the faces by the learned potential PET-MAD, with every mass set to 25 u, under restraints that keep the channel whole, its back bonds free of anions, the anions apart and the film unpolarised. Then r²SCAN relaxed it for up to about eight steps at one k-point, with the channel's inner planes held, and lined up the two sides by the potentials at their atoms. The insulator's edges are medians over 6 cells of the glass alone, which PET-MAD quenched and r²SCAN relaxed. They are from PBE0 with 1/ε∞ of exact exchange, in one snapshot of PET-MAD's zero-point and 300 K vibrations. The channel's edges are HSE06's at r²SCAN's lattice, with the valence edge raised as spin–orbit coupling raises r²SCAN's. The code is our DFT code, but for the channel's lattice and spin–orbit shift and the glass's ε∞, which are VASP's.", "check_against_measurements": {"summary": "This method failed its check, against internal photoemission from one group on 12 channels and photoemission from seven groups on silicon. Between channels, a change in the insulator's conduction edge over the channel's valence edge was 0.68 eV off (root mean square), where 0.5 was allowed and predicting no change gives 0.70. A change of insulator was 0.69 eV off for electrons, against 0.64, and 0.87 for holes, against 0.92. Without silica, both were about twice as far off as predicting no change. Against internal photoemission, the conduction edges of insulators other than silica lay 0.5 eV too low on silicon, on average, and 0.5 eV too high on germanium. Barriers for holes were 0.7 eV too high on average, and Al₂O₃'s and HfO₂'s on silicon 0.9 to 2.3 eV too high. Nine of the alloy channels weren't compared, SiGe among them. The channel's gap, which the barrier for electrons subtracts, is unchecked, as are the density, the permittivity and the bonds.", "properties": {}}, "caveats": ["The potential feels no long-range field, and it sets where the ions near the interface end up, and so the interface's dipole. Melting eight pairs again in r²SCAN moved their mean barriers by up to 0.7 eV, and the standard errors leave that out.", "A stack has a gap if r²SCAN gives it over 0.3 eV at its one k-point. The others are averaged in, and the mean is unsound if they are the majority.", "By our own rule, a cell is partly crystallised if its cations' strongest Bragg peak is over half a perfect crystal's. Glassy ones have 0.15 to 0.4 of it, and some lie between.", "The hybrid's gaps of these glasses can miss those of real films by about 2 eV either way. Silica's is 9.9 eV against a measured 8.9 (Afanas'ev and Stesmans, 2000)."], "against_photoemission": "This very pair wasn't compared. In the check's TiO₂ on Si, the barrier for holes is 1.13 eV above one group's measured value. Nitrogen moves the valence edge, and this design may miss by another amount.", "this_stack": {"electron_barrier_ev": null, "hole_barrier_ev": null, "r2scan_gap_at_one_k_point_ev": 0.097}, "mean_of_all_stacks": {"electron_barrier_ev": null, "hole_barrier_ev": null, "percent_with_a_gap": 0.0}, "partly_crystallised": false, "strongest_bragg_peak_of_the_cations": 0.2, "mean_atom_of_the_channel_faces": {"bonds_to_insulator_anions": 2.0, "bonds_to_insulator_cations": 0.25, "bonds_along_the_face": 0.0, "share_with_under_four_bonds": 0.0}, "largest_force_left_ev_angstrom": 0.104, "quench_ps": 14.1, "structure_from_learned_potential": {"lattice_angstrom": [[10.88, 0.0, 0.0], [0.0, 10.88, 0.0], [0.0, 0.0, 29.55]], "sites_fractional": [["Si", 0.0273, 0.0156, 0.4576], ["Si", 0.2149, 0.2405, 0.4683], ["Si", 0.012, 0.5318, 0.4633], ["Si", 0.2425, 0.716, 0.4626], ["Si", 0.516, 0.0289, 0.4607], ["Si", 0.7328, 0.2283, 0.4588], ["Si", 0.5162, 0.5106, 0.4538], ["Si", 0.7029, 0.727, 0.4622], ["Si", 0.1151, 0.3797, 0.4179], ["Si", 0.3686, 0.1394, 0.4189], ["Si", 0.1391, 0.8702, 0.4164], ["Si", 0.3697, 0.6145, 0.4101], ["Si", 0.635, 0.375, 0.4117], ["Si", 0.8763, 0.1193, 0.4142], ["Si", 0.6131, 0.8758, 0.4148], ["Si", 0.8657, 0.6328, 0.4173], ["Si", 0.9977, 0.2511, 0.3694], ["Si", 0.2555, 0.0033, 0.3701], ["Si", 0.9998, 0.7532, 0.3706], ["Si", 0.2425, 0.4916, 0.3675], ["Si", 0.4981, 0.2529, 0.3692], ["Si", 0.7475, 0.9954, 0.3689], ["Si", 0.4943, 0.7488, 0.3678], ["Si", 0.7565, 0.5031, 0.3677], ["Si", 0.125, 0.125, 0.3222], ["Si", 0.375, 0.375, 0.3222], ["Si", 0.125, 0.625, 0.3222], ["Si", 0.375, 0.875, 0.3222], ["Si", 0.625, 0.125, 0.3222], ["Si", 0.875, 0.375, 0.3222], ["Si", 0.625, 0.625, 0.3222], ["Si", 0.875, 0.875, 0.3222], ["Si", 0.0, 0.0, 0.2761], ["Si", 0.25, 0.25, 0.2761], ["Si", 0.0, 0.5, 0.2761], ["Si", 0.25, 0.75, 0.2761], ["Si", 0.5, 0.0, 0.2761], ["Si", 0.75, 0.25, 0.2761], ["Si", 0.5, 0.5, 0.2761], ["Si", 0.75, 0.75, 0.2761], ["Si", 0.125, 0.375, 0.2301], ["Si", 0.375, 0.125, 0.2301], ["Si", 0.125, 0.875, 0.2301], ["Si", 0.375, 0.625, 0.2301], ["Si", 0.625, 0.375, 0.2301], ["Si", 0.875, 0.125, 0.2301], ["Si", 0.625, 0.875, 0.2301], ["Si", 0.875, 0.625, 0.2301], ["Si", 0.0, 0.25, 0.1841], ["Si", 0.25, 0.0, 0.1841], ["Si", 0.0, 0.75, 0.1841], ["Si", 0.25, 0.5, 0.1841], ["Si", 0.5, 0.25, 0.1841], ["Si", 0.75, 0.0, 0.1841], ["Si", 0.5, 0.75, 0.1841], ["Si", 0.75, 0.5, 0.1841], ["Si", 0.125, 0.125, 0.1381], ["Si", 0.375, 0.375, 0.1381], ["Si", 0.125, 0.625, 0.1381], ["Si", 0.375, 0.875, 0.1381], ["Si", 0.625, 0.125, 0.1381], ["Si", 0.875, 0.375, 0.1381], ["Si", 0.625, 0.625, 0.1381], ["Si", 0.875, 0.875, 0.1381], ["Si", 0.0021, 0.996, 0.091], ["Si", 0.2485, 0.2516, 0.0933], ["Si", 0.9965, 0.4989, 0.0869], ["Si", 0.2472, 0.7483, 0.0908], ["Si", 0.4994, 0.0022, 0.0923], ["Si", 0.7601, 0.2409, 0.0919], ["Si", 0.5018, 0.5046, 0.0908], ["Si", 0.7436, 0.7486, 0.0902], ["Si", 0.1324, 0.3679, 0.0425], ["Si", 0.3658, 0.1203, 0.0482], ["Si", 0.1147, 0.8631, 0.0432], ["Si", 0.3769, 0.6336, 0.0429], ["Si", 0.6288, 0.3649, 0.0507], ["Si", 0.8892, 0.1225, 0.0416], ["Si", 0.6172, 0.8783, 0.0442], ["Si", 0.855, 0.6191, 0.0404], ["Si", 0.0625, 0.1994, 0.9943], ["Si", 0.2453, 0.9923, 0.0006], ["Si", 0.9555, 0.7654, 0.994], ["Si", 0.2785, 0.4813, 0.9988], ["Si", 0.4729, 0.2717, 0.0074], ["Si", 0.768, 0.9796, 0.0005], ["Si", 0.4627, 0.7949, 0.994], ["Si", 0.7347, 0.4716, 0.9929], ["Ti", 0.8029, 0.7406, 0.6802], ["O", 0.5567, 0.0485, 0.7812], ["Ti", 0.0783, 0.1439, 0.8995], ["O", 0.9648, 0.2764, 0.5761], ["Ti", 0.3768, 0.6603, 0.8209], ["O", 0.4762, 0.228, 0.5573], ["O", 0.7068, 0.2212, 0.6218], ["N", 0.9462, 0.4925, 0.5141], ["O", 0.7417, 0.8865, 0.6528], ["Ti", 0.5639, 0.1848, 0.8208], ["N", 0.5762, 0.545, 0.8813], ["O", 0.2151, 0.9955, 0.8735], ["O", 0.0496, 0.4766, 0.8885], ["O", 0.2999, 0.3783, 0.611], ["O", 0.6905, 0.6743, 0.6363], ["O", 0.4358, 0.674, 0.6444], ["O", 0.4113, 0.7827, 0.8708], ["N", 0.4114, 0.2564, 0.813], ["O", 0.0622, 0.8701, 0.7936], ["N", 0.3195, 0.0341, 0.6029], ["O", 0.3395, 0.7457, 0.5036], ["Ti", 0.3116, 0.8809, 0.908], ["Ti", 0.3189, 0.1238, 0.8403], ["Ti", 0.942, 0.2853, 0.6437], ["N", 0.1171, 0.2362, 0.6387], ["Ti", 0.7428, 0.0533, 0.6246], ["O", 0.7201, 0.803, 0.888], ["Ti", 0.8848, 0.1176, 0.7201], ["N", 0.9541, 0.9768, 0.8749], ["N", 0.3883, 0.3823, 0.9814], ["O", 0.8252, 0.4081, 0.9555], ["O", 0.6999, 0.0335, 0.9531], ["O", 0.7198, 0.2654, 0.7982], ["N", 0.9139, 0.1126, 0.6535], ["O", 0.0249, 0.6897, 0.8549], ["O", 0.608, 0.501, 0.9663], ["O", 0.6609, 0.498, 0.7885], ["O", 0.2615, 0.0474, 0.788], ["O", 0.0745, 0.6186, 0.765], ["O", 0.7925, 0.5829, 0.7128], ["N", 0.125, 0.4145, 0.809], ["O", 0.8057, 0.9947, 0.5728], ["O", 0.8422, 0.469, 0.8565], ["N", 0.3493, 0.4715, 0.6929], ["O", 0.2419, 0.051, 0.6916], ["Ti", 0.1449, 0.7636, 0.7505], ["Ti", 0.0777, 0.8597, 0.8592], ["N", 0.2368, 0.2976, 0.5227], ["O", 0.8228, 0.7043, 0.8023], ["Ti", 0.9295, 0.3636, 0.9074], ["N", 0.0248, 0.2612, 0.9434], ["O", 0.0975, 0.4748, 0.5839], ["Ti", 0.2095, 0.3582, 0.6773], ["O", 0.5607, 0.7165, 0.8161], ["Ti", 0.0668, 0.6154, 0.5488], ["Ti", 0.091, 0.0544, 0.6524], ["Ti", 0.3904, 0.3629, 0.5436], ["O", 0.5364, 0.7823, 0.5721], ["Ti", 0.508, 0.4064, 0.926], ["Ti", 0.7477, 0.3756, 0.7521], ["O", 0.5198, 0.6337, 0.7307], ["Ti", 0.8765, 0.8407, 0.772], ["O", 0.3667, 0.4054, 0.891], ["Ti", 0.0998, 0.755, 0.6377], ["O", 0.4234, 0.538, 0.5655], ["O", 0.2221, 0.553, 0.9549], ["O", 0.7058, 0.4945, 0.5586], ["O", 0.4482, 0.1928, 0.67], ["Ti", 0.994, 0.5336, 0.828], ["Ti", 0.3944, 0.0317, 0.6575], ["Ti", 0.6042, 0.1384, 0.9103], ["Ti", 0.1373, 0.3198, 0.5777], ["N", 0.6012, 0.3597, 0.7203], ["N", 0.4726, 0.8806, 0.6872], ["Ti", 0.6578, 0.9813, 0.7404], ["N", 0.1764, 0.7908, 0.9074], ["O", 0.8573, 0.2893, 0.7089], ["Ti", 0.4086, 0.5047, 0.6326], ["Ti", 0.2933, 0.3964, 0.8375], ["N", 0.1513, 0.0845, 0.9682], ["Ti", 0.9681, 0.5724, 0.7154], ["O", 0.9523, 0.7328, 0.5643], ["O", 0.3078, 0.7436, 0.7713], ["O", 0.9152, 0.4575, 0.7698], ["N", 0.1249, 0.6301, 0.486], ["N", 0.2063, 0.7593, 0.6902], ["O", 0.0017, 0.6745, 0.9534], ["Ti", 0.8635, 0.1021, 0.8349], ["Ti", 0.4717, 0.4733, 0.738], ["O", 0.1792, 0.6907, 0.5914], ["Ti", 0.4537, 0.0603, 0.5664], ["O", 0.5468, 0.2313, 0.9603], ["O", 0.5288, 0.744, 0.948], ["Ti", 0.5729, 0.8304, 0.6324], ["N", 0.8624, 0.8786, 0.9709], ["N", 0.5853, 0.6328, 0.4824], ["N", 0.7231, 0.0712, 0.8678], ["O", 0.1183, 0.1257, 0.4745], ["O", 0.007, 0.1808, 0.7689], ["O", 0.7616, 0.8011, 0.5049], ["Ti", 0.6771, 0.4385, 0.8495], ["Ti", 0.8, 0.9336, 0.9089], ["Ti", 0.8481, 0.3914, 0.5474], ["O", 0.4476, 0.4169, 0.4891], ["O", 0.7847, 0.2875, 0.5053], ["O", 0.034, 0.0154, 0.7136], ["O", 0.8471, 0.4299, 0.6232], ["N", 0.5623, 0.0032, 0.6148], ["N", 0.9477, 0.2265, 0.865], ["Ti", 0.0545, 0.3486, 0.7593], ["O", 0.2593, 0.5915, 0.8529], ["Ti", 0.3874, 0.7372, 0.7001], ["O", 0.0627, 0.9148, 0.6219], ["Ti", 0.8761, 0.8692, 0.5408], ["O", 0.3973, 0.4968, 0.7953], ["Ti", 0.5733, 0.7157, 0.8887], ["Ti", 0.1207, 0.6246, 0.9142], ["Ti", 0.164, 0.1027, 0.7451], ["O", 0.2057, 0.2679, 0.732], ["O", 0.4709, 0.0857, 0.8727], ["O", 0.5603, 0.4245, 0.6355], ["N", 0.7175, 0.8118, 0.7362], ["Ti", 0.6702, 0.6727, 0.7741], ["O", 0.9578, 0.66, 0.6554], ["N", 0.6089, 0.2967, 0.8803], ["O", 0.2088, 0.2303, 0.8645], ["Ti", 0.7046, 0.5108, 0.6172], ["N", 0.3552, 0.9023, 0.9721], ["O", 0.46, 0.9877, 0.509], ["O", 0.9534, 0.7776, 0.7217], ["Ti", 0.5974, 0.2554, 0.669], ["O", 0.6296, 0.1247, 0.471], ["O", 0.9763, 0.9467, 0.5024], ["N", 0.0617, 0.4339, 0.6939], ["N", 0.8165, 0.013, 0.7708], ["Ti", 0.4723, 0.6784, 0.533], ["O", 0.6944, 0.1038, 0.6976]]}, "structure_after_r2scan": {"lattice_angstrom": [[10.88, 0.0, 0.0], [0.0, 10.88, 0.0], [0.0, 0.0, 29.55]], "sites_fractional": [["Si", 0.029, 0.0146, 0.4569], ["Si", 0.213, 0.239, 0.4689], ["Si", 0.0163, 0.5324, 0.4606], ["Si", 0.2455, 0.7166, 0.4626], ["Si", 0.5163, 0.0277, 0.4608], ["Si", 0.7314, 0.2251, 0.4556], ["Si", 0.5159, 0.5069, 0.4527], ["Si", 0.7025, 0.7232, 0.4621], ["Si", 0.1179, 0.3783, 0.4175], ["Si", 0.368, 0.1381, 0.4198], ["Si", 0.1417, 0.8705, 0.4163], ["Si", 0.3702, 0.6143, 0.4101], ["Si", 0.6348, 0.3738, 0.4103], ["Si", 0.8774, 0.1163, 0.4135], ["Si", 0.6131, 0.8743, 0.4155], ["Si", 0.8657, 0.632, 0.4168], ["Si", 0.9981, 0.2503, 0.369], ["Si", 0.256, 0.0038, 0.3698], ["Si", 0.0007, 0.7537, 0.3704], ["Si", 0.2435, 0.4919, 0.367], ["Si", 0.4964, 0.2513, 0.3689], ["Si", 0.7467, 0.9939, 0.3686], ["Si", 0.4949, 0.7486, 0.3677], ["Si", 0.7565, 0.503, 0.367], ["Si", 0.125, 0.125, 0.3222], ["Si", 0.375, 0.375, 0.3222], ["Si", 0.125, 0.625, 0.3222], ["Si", 0.375, 0.875, 0.3222], ["Si", 0.625, 0.125, 0.3222], ["Si", 0.875, 0.375, 0.3222], ["Si", 0.625, 0.625, 0.3222], ["Si", 0.875, 0.875, 0.3222], ["Si", 0.0, 0.0, 0.2761], ["Si", 0.25, 0.25, 0.2761], ["Si", 0.0, 0.5, 0.2761], ["Si", 0.25, 0.75, 0.2761], ["Si", 0.5, 0.0, 0.2761], ["Si", 0.75, 0.25, 0.2761], ["Si", 0.5, 0.5, 0.2761], ["Si", 0.75, 0.75, 0.2761], ["Si", 0.125, 0.375, 0.2301], ["Si", 0.375, 0.125, 0.2301], ["Si", 0.125, 0.875, 0.2301], ["Si", 0.375, 0.625, 0.2301], ["Si", 0.625, 0.375, 0.2301], ["Si", 0.875, 0.125, 0.2301], ["Si", 0.625, 0.875, 0.2301], ["Si", 0.875, 0.625, 0.2301], ["Si", 0.0, 0.25, 0.1841], ["Si", 0.25, 0.0, 0.1841], ["Si", 0.0, 0.75, 0.1841], ["Si", 0.25, 0.5, 0.1841], ["Si", 0.5, 0.25, 0.1841], ["Si", 0.75, 0.0, 0.1841], ["Si", 0.5, 0.75, 0.1841], ["Si", 0.75, 0.5, 0.1841], ["Si", 0.125, 0.125, 0.1381], ["Si", 0.375, 0.375, 0.1381], ["Si", 0.125, 0.625, 0.1381], ["Si", 0.375, 0.875, 0.1381], ["Si", 0.625, 0.125, 0.1381], ["Si", 0.875, 0.375, 0.1381], ["Si", 0.625, 0.625, 0.1381], ["Si", 0.875, 0.875, 0.1381], ["Si", 0.0006, 0.9981, 0.091], ["Si", 0.251, 0.2512, 0.0946], ["Si", 0.9972, 0.5006, 0.0886], ["Si", 0.2471, 0.7493, 0.0912], ["Si", 0.5008, 0.0014, 0.0925], ["Si", 0.7597, 0.2417, 0.0929], ["Si", 0.5025, 0.5056, 0.0916], ["Si", 0.7441, 0.7477, 0.0903], ["Si", 0.1393, 0.377, 0.0461], ["Si", 0.3692, 0.123, 0.0489], ["Si", 0.114, 0.8646, 0.0439], ["Si", 0.3806, 0.638, 0.0439], ["Si", 0.6308, 0.3666, 0.0522], ["Si", 0.8894, 0.1298, 0.0415], ["Si", 0.6201, 0.8788, 0.0438], ["Si", 0.8588, 0.619, 0.0411], ["Si", 0.0652, 0.2163, 0.9993], ["Si", 0.2427, 0.9976, 0.004], ["Si", 0.9594, 0.7666, 0.9958], ["Si", 0.2856, 0.4854, 0.0007], ["Si", 0.4773, 0.2743, 0.0093], ["Si", 0.7731, 0.9822, 0.0022], ["Si", 0.4603, 0.8003, 0.9949], ["Si", 0.7422, 0.4704, 0.9961], ["Ti", 0.8097, 0.7373, 0.6834], ["O", 0.5665, 0.0472, 0.7865], ["Ti", 0.1167, 0.1715, 0.911], ["O", 0.9583, 0.2709, 0.5755], ["Ti", 0.385, 0.6637, 0.8177], ["O", 0.4833, 0.2279, 0.5582], ["O", 0.7341, 0.2144, 0.6255], ["N", 0.9567, 0.4872, 0.5119], ["O", 0.7479, 0.8766, 0.6516], ["Ti", 0.5802, 0.1852, 0.8237], ["N", 0.5895, 0.5481, 0.8826], ["O", 0.2352, 0.0062, 0.8813], ["O", 0.062, 0.4798, 0.8895], ["O", 0.2968, 0.3743, 0.6121], ["O", 0.6916, 0.6661, 0.6421], ["O", 0.4375, 0.6579, 0.6428], ["O", 0.4146, 0.7875, 0.8652], ["N", 0.429, 0.2586, 0.8155], ["O", 0.0783, 0.8712, 0.7944], ["N", 0.3296, 0.0395, 0.6035], ["O", 0.3409, 0.7398, 0.5054], ["Ti", 0.3268, 0.8789, 0.9104], ["Ti", 0.3351, 0.1272, 0.8442], ["Ti", 0.9249, 0.2643, 0.6393], ["N", 0.1086, 0.2359, 0.6403], ["Ti", 0.7524, 0.038, 0.6249], ["O", 0.7177, 0.8008, 0.8909], ["Ti", 0.8991, 0.112, 0.7233], ["N", 0.9433, 0.9479, 0.8694], ["N", 0.3954, 0.3862, 0.9825], ["O", 0.8323, 0.397, 0.96], ["O", 0.7034, 0.0334, 0.9547], ["O", 0.7327, 0.2659, 0.8006], ["N", 0.9187, 0.0926, 0.6566], ["O", 0.0345, 0.6907, 0.8557], ["O", 0.621, 0.508, 0.9668], ["O", 0.6727, 0.4954, 0.79], ["O", 0.2746, 0.05, 0.7923], ["O", 0.0841, 0.6237, 0.7689], ["O", 0.7992, 0.5871, 0.7184], ["N", 0.1358, 0.4108, 0.8101], ["O", 0.8162, 0.9884, 0.5727], ["O", 0.8578, 0.4619, 0.8591], ["N", 0.3625, 0.4588, 0.6938], ["O", 0.2523, 0.0451, 0.6931], ["Ti", 0.1532, 0.7656, 0.7497], ["Ti", 0.0859, 0.8532, 0.86], ["N", 0.2345, 0.2975, 0.5238], ["O", 0.8283, 0.705, 0.8052], ["Ti", 0.9415, 0.3643, 0.9125], ["N", 0.0669, 0.3004, 0.9491], ["O", 0.0869, 0.4712, 0.5862], ["Ti", 0.2137, 0.3569, 0.6782], ["O", 0.5689, 0.711, 0.8154], ["Ti", 0.0704, 0.6118, 0.5475], ["Ti", 0.1006, 0.0529, 0.6542], ["Ti", 0.3918, 0.3587, 0.542], ["O", 0.5424, 0.7745, 0.5723], ["Ti", 0.519, 0.4099, 0.9295], ["Ti", 0.7607, 0.3746, 0.7547], ["O", 0.5286, 0.6289, 0.7297], ["Ti", 0.8898, 0.8404, 0.7774], ["O", 0.3822, 0.4188, 0.8921], ["Ti", 0.1029, 0.749, 0.6359], ["O", 0.431, 0.5265, 0.5653], ["O", 0.2275, 0.5571, 0.957], ["O", 0.7282, 0.4927, 0.5624], ["O", 0.465, 0.1849, 0.6727], ["Ti", 0.0105, 0.5292, 0.83], ["Ti", 0.4033, 0.0276, 0.6576], ["Ti", 0.6175, 0.1437, 0.9133], ["Ti", 0.1342, 0.3199, 0.5791], ["N", 0.6186, 0.3554, 0.7208], ["N", 0.4708, 0.8673, 0.6823], ["Ti", 0.6745, 0.985, 0.7472], ["N", 0.1875, 0.7921, 0.9083], ["O", 0.8784, 0.2806, 0.7142], ["Ti", 0.4171, 0.4902, 0.6326], ["Ti", 0.3081, 0.4025, 0.8396], ["N", 0.1475, 0.0955, 0.9733], ["Ti", 0.9803, 0.5753, 0.7197], ["O", 0.9587, 0.7298, 0.5657], ["O", 0.3179, 0.7436, 0.767], ["O", 0.928, 0.4577, 0.7718], ["N", 0.1258, 0.6318, 0.4851], ["N", 0.207, 0.7478, 0.6886], ["O", 0.0047, 0.6778, 0.9541], ["Ti", 0.882, 0.0962, 0.841], ["Ti", 0.485, 0.4688, 0.7385], ["O", 0.1836, 0.68, 0.5903], ["Ti", 0.4642, 0.0604, 0.5665], ["O", 0.5528, 0.2373, 0.9616], ["O", 0.505, 0.7532, 0.9443], ["Ti", 0.5786, 0.8225, 0.6314], ["N", 0.8672, 0.8807, 0.9727], ["N", 0.5861, 0.6268, 0.4831], ["N", 0.7363, 0.0751, 0.8706], ["O", 0.115, 0.1258, 0.4765], ["O", 0.0241, 0.1751, 0.7741], ["O", 0.7622, 0.7931, 0.5061], ["Ti", 0.6903, 0.4408, 0.8521], ["Ti", 0.8036, 0.9276, 0.9111], ["Ti", 0.8544, 0.3867, 0.5423], ["O", 0.4465, 0.4112, 0.4876], ["O", 0.7856, 0.288, 0.5015], ["O", 0.0477, 0.0145, 0.7165], ["O", 0.8482, 0.4242, 0.6386], ["N", 0.5725, 0.0009, 0.6151], ["N", 0.9653, 0.2114, 0.8792], ["Ti", 0.0645, 0.3446, 0.7607], ["O", 0.2689, 0.5931, 0.85], ["Ti", 0.3899, 0.7245, 0.6976], ["O", 0.0798, 0.9127, 0.6232], ["Ti", 0.8805, 0.862, 0.5394], ["O", 0.4102, 0.4962, 0.7952], ["Ti", 0.5724, 0.717, 0.8874], ["Ti", 0.1265, 0.6281, 0.9169], ["Ti", 0.1779, 0.0999, 0.7482], ["O", 0.2123, 0.2634, 0.7322], ["O", 0.4862, 0.0889, 0.8761], ["O", 0.5712, 0.4127, 0.6351], ["N", 0.7268, 0.8164, 0.7387], ["Ti", 0.6821, 0.6714, 0.7736], ["O", 0.9598, 0.6622, 0.6581], ["N", 0.6239, 0.3008, 0.8831], ["O", 0.2328, 0.2423, 0.8685], ["Ti", 0.7148, 0.5053, 0.6214], ["N", 0.3523, 0.9089, 0.9752], ["O", 0.4652, 0.9846, 0.5101], ["O", 0.9612, 0.7775, 0.7256], ["Ti", 0.6125, 0.2496, 0.6705], ["O", 0.629, 0.1245, 0.4717], ["O", 0.9796, 0.9397, 0.5012], ["N", 0.0848, 0.4472, 0.7005], ["N", 0.8312, 0.0133, 0.7751], ["Ti", 0.4747, 0.6709, 0.533], ["O", 0.7065, 0.0972, 0.7017]]}, "definitions": "The barrier for holes is the channel's valence edge less the insulator's, and that for electrons is the insulator's conduction edge less the channel's. By our own rule, the glass's valence edge passes over one filled level for every 20 anions, which in oxides usually puts it 0.2 to 0.7 eV under the highest, and with nitrogen can put it further. Its conduction edge passes over up to as many empty levels that are spread over fewer than ten atoms.", "notes_on_the_results": {"why_null": "Most of this design's stacks have no gap, so charge can cross their interfaces and pin the line-up. The mean barriers are left null, as are those of each stack with no gap."}, "run_times": ["r²SCAN and HSE06 on the channel's crystal in our DFT code (8 atoms): 26 s on 16 vCPUs (Intel Xeon).", "melt, quench and vibrations of the glass with PET-MAD, 6 runs (107 atoms): 1,959 to 2,448 s each on 4 vCPUs (AMD EPYC).", "r²SCAN relaxation of the glass in our DFT code, 6 runs (107 atoms): 174 to 356 s each on 16 vCPUs (AMD EPYC).", "levels of the glass in our DFT code, once with HSE06 and twice with dielectric-dependent PBE0, 6 runs (107 atoms): 289 to 565 s each on 16 vCPUs (AMD EPYC).", "melt and quench of the insulator on the channel with PET-MAD, 10 runs (225 atoms): 580 to 1,264 s each on 16 vCPUs (AMD EPYC, Intel Xeon).", "r²SCAN relaxation of the stack in our DFT code, 10 runs (225 atoms): 143 to 339 s each on 16 vCPUs (AMD EPYC, Intel Xeon)."]}